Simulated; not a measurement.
{"formula": "Bi2Te3", "space_group": "R-3m", "property": "a calculation that gave no result", "of": "the electronic permittivity and Born charges in a chosen functional, on the same structure", "method": {"name": "the electrons' response, starting from the crystal as relaxed in r²SCAN+rVV10", "program": "our DFT code", "settings": {"functional": "hse06"}, "in_general": "Perturbation theory in the chosen functional, with no U, gives the electrons' response to a uniform field, with local fields and exchange and correlation. The structure and magnetic order stay the ground state's, so a difference between functionals is the electrons' alone. Against about 20 crystals' measurements, the mean permittivity in PBEsol was typically 10% high, in r²SCAN 4% high and in HSE06 2% off, more at narrow gaps. Our DFT code, or in a repeat VASP, gives the permittivity and the Born charges, and our own scripts impose the crystal's symmetry and the charges' sum rule, and take square roots for the indices."}, "notes": ["Its times may leave out other runs that it had begun."], "structure": {"cell": {"a": 4.393, "c": 31.47}, "sites": [["Bi", "6c", 0, 0, 0.3982], ["Te", "3a", 0, 0, 0], ["Te", "6c", 0, 0, 0.2141]], "relaxed_in": "r²SCAN+rVV10", "starting_structure": "a measured one from the Crystallography Open Database"}, "notes_on_the_results": {"notes": ["It was stopped before it finished."]}, "run_times": {"this_calculation": ["Our DFT code, HSE06 single point (5 atoms, 50 k-points): 15 s on 16 vCPUs (Intel Xeon).", "Our DFT code, HSE06 DFPT permittivity and Born charges with their ground state (5 atoms, 50 k-points): 13 min on 16 vCPUs (Intel Xeon).", "Our DFT code, HSE06 DFPT permittivity and Born charges with their ground state, unfinished (5 atoms, 256 k-points): 5.0 h on 16 vCPUs (Intel Xeon).", "Together these used 84 vCPU-hours."]}}